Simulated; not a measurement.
{"formula": "Ba2NbN3", "space_group": "Cmce", "property": "orbital make-up of the electronic states", "method": {"name": "r²SCAN, with Löwdin's projections of the states", "program": "our DFT code", "known_error": "In our tests on 61 crystals, our DFT code and VASP agreed within 0.05 eV on a centre and 1 point on a share nine times in ten, but another choice of orbitals often changes a share by 10 to 60% of itself, and typically moves a centre by 0.1 eV, or by 0.3 for an early metal's d and 0.7 for a metal's p."}, "notes": ["Our DFT code projects the states on free atoms' orbitals, made orthogonal by Löwdin's method, and our own script averages over energy, so counts and shares are approximate.", "A shell's centre is the mean energy of the middle 80% of its filled states, over all its element's atoms, and its marks are the means around their 10% and 90% points. Its count includes its share of the bonds, so a formally empty shell has one too.", "What a shell has below the lowest energy that is counted, as in the 2s bands of N, O and F, is left out, so its count can be short.", "Energies are from the valence-band top, and states are counted down to −12 eV, or −17 for Ba 5p. A shell may have gaps between its marks, so its centre is a mean and needn't be a level. Weight in a distant band can pull a mark far out, and the centre too.", "The shares of the highest filled and the lowest empty state are means over any states that are degenerate with them. Those within 0.3 eV can differ, since a flatter band nearby can outweigh that state.", "The rest of the states lies in shells that aren't named, such as most elements' outer s, or in no orbital, as between the atoms. Most metals' empty p shells aren't projected on, so their neighbours' counts and shares take in part of that weight.", "The empty d shell of Ba is projected on for the shares, and not for the counts.", "The d shell of Ba is wide enough to take in part of the neighbours' states, so its weight in the filled states can be too high.", "These states are calculated without spin–orbit coupling, which would split Ba 5p.", "The remaining notes are on the crystal's structure and ground state.", "The gap in r²SCAN is typically 20 to 30% too narrow, by our tests."], "values": {"filled_shells": {"Ba 5p": {"electrons_per_atom": 5.9, "centre_eV": -11.99, "lower_mark_eV": -13.2, "upper_mark_eV": -10.9}, "Nb 4d": {"electrons_per_atom": 3.3, "centre_eV": -2.54, "lower_mark_eV": -6.1, "upper_mark_eV": -1.3}, "N 2p": {"electrons_per_atom": 4.4, "centre_eV": -1.43, "lower_mark_eV": -3.1, "upper_mark_eV": -0.3}}, "shares_within_0.3_eV_of_the_valence_band_top_percent": {"N 2p": 83, "Ba 5d": 10, "Nb 4d": 1, "the rest": 6}, "shares_within_0.3_eV_of_the_conduction_band_bottom_percent": {"Ba 5d": 67, "Nb 4d": 22, "N 2p": 8, "the rest": 4}, "shares_of_the_highest_filled_state_percent": {"N 2p": 92, "Ba 5d": 3, "the rest": 4}, "shares_of_the_lowest_empty_state_percent": {"Ba 5d": 85, "Nb 4d": 10, "N 2p": 4, "the rest": 2}}, "structure": {"cell": {"a": 6.17, "b": 11.899, "c": 13.262}, "sites": [["Ba", "8f", 0, 0.0532, 0.142], ["Ba", "8f", 0, 0.1346, 0.5781], ["Nb", "8f", 0, 0.2486, 0.3356], ["N", "8e", 0.25, 0.2889, 0.25], ["N", "8f", 0, 0.0914, 0.3686], ["N", "8f", 0, 0.1587, 0.953]], "relaxed_in": "r²SCAN", "starting_structure": "a guess, made by putting other elements into another crystal's structure, and relaxing or resizing it with learned potentials"}, "ground_state": {"method": "r²SCAN", "program": "our DFT code", "energy_above_hull_meV_per_atom": 6, "magnetic_order": "none"}, "notes_on_the_results": {"notes": ["The highest energy at which Ba 5p holds most of the states is −10.63 eV, and the next band begins 7.25 eV above that.", "The remaining notes are on the crystal's structure and ground state.", "The crystal lies 6 meV per atom above another structure of this formula, one from the Materials Project in space group C2/c."]}, "run_times": {"this_property": ["Our DFT code, r²SCAN single point with density of states, 2 runs (24 atoms, 75 k-points, 500-point k-mesh for the density of states): 45 to 52 s each on 16 vCPUs (AMD EPYC).", "Of these, the runs added for the analysis of the shells (methods run: r²SCAN) used 12 vCPU-minutes.", "Of these, the runs added for the analysis of the band edges (methods run: r²SCAN) used 14 vCPU-minutes.", "A calculation may also rest on runs that weren't added for it."]}}